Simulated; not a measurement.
{"formula": "VNi9Sb2", "space_group": "P4/mmm", "property": "magnetic ground state among collinear orders", "method": {"name": "r²SCAN", "program": "dft", "known_error": "On metals of V to Ni other than oxides and halides in our tests, it told rightly whether a magnet has a net moment or is an antiferromagnet in 82 of 96, made strong magnets' net moments 14% too large on average, and gave moments to 13 of 22 that have no magnetic order. Its competing phases and elements may have used any of our builds. Put on one zero, their energies agreed within 0.13 meV per atom in nine of ten, but about one magnetic run in fifty ended in another state."}, "notes": ["The moments are spins alone, and a site's is that within a sphere whose radius is about 0.4 of its atom's shortest bond.", "A label such as Ni2 counts that element's sites, in the structure's order.", "The values with spin–orbit coupling rest on a further run, with no atom moved and the spins started along c. All the others leave it out.", "Plain r²SCAN's moments in the antiferromagnetic metals that we tested were about right where the measured ones are large, but 1 to 2 μB too high where those are about 2 μB or less. Plain r²SCAN also gives moments, small or large, to many metals that have no magnetic order."], "caution": "Some of these results are doubtful; see the notes after them.", "structure": {"cell": {"a": 3.641, "c": 10.899}, "sites": [["V", "1a", 0, 0, 0], ["Ni", "1c", 0.5, 0.5, 0], ["Ni", "2e", 0, 0.5, 0.5], ["Ni", "2h", 0.5, 0.5, 0.3264], ["Ni", "4i", 0, 0.5, 0.1516], ["Sb", "2g", 0, 0, 0.3282]], "relaxed_in": "r²SCAN", "starting_structure": "a calculated one from the Alexandria database"}, "values": {"magnetic_order": "antiferromagnetic", "kind_of_order_is_decided_in_this_method": false, "net_moment_μB_per_formula_unit": 0.0, "site_moments_μB": {"Ni2": [0.34, -0.34], "Ni3": [0.19, -0.19], "Ni4": [0.06, -0.06]}, "with_spin_orbit": {"sizes_of_spin_moments_μB": {"Ni": {"from": 0.0, "to": 0.31}}}, "without_it_on_the_same_k_points": {"sizes_of_spin_moments_μB": {"Ni": {"from": 0.0, "to": 0.32}}}, "list_of_orders": [{"order": "the ground state's order (spins opposed in all of the Ni3–Ni3 pairs at 7.12 Å)", "energy_meV_per_magnetic_atom": -1.1}, {"order": "parallel spins (0.2 μB on V)", "energy_meV_per_magnetic_atom": 0}, {"order": "no moments", "energy_meV_per_magnetic_atom": 5.0}]}, "ground_state": {"method": "r²SCAN", "program": "dft", "energy_above_hull_meV_per_atom": 41}, "notes_on_the_results": {"notes": ["By their coarse meshes of k-points, the list's energies can be several meV off.", "The magnetic order is undecided, since the lowest states are too close to rank with confidence. One of them has a net moment of 1.3 μB per formula unit, and the values are for another. Spins are parallel out to 6.83 Å, and opposed in all of the Ni3–Ni3 pairs at 7.12 Å and in none of the Ni2–Ni2 pairs at 7.28 Å. The spins form (001) layers 1.9 to 7.1 Å apart, three up and three down. DFT often gives a metal weak moments that the real one lacks, so this one's may not be real.", "This is the lowest state found from 17 collinear starts. The list's distances and energies, per magnetic atom, are from rougher runs with fewer k-points, on the structure relaxed from parallel spins. With the full k-points, and relaxed only where that promised a gain, this state lies 1.0 meV per magnetic atom below parallel spins. Relaxing this order promised next to no gain, so its structure is the one to which the parallel start relaxed. The atoms that count as magnetic here are 4/9 of the Ni."]}}